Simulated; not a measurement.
{"formula": "CdS", "space_group": "P6_3mc", "property": "a dopant's or impurity's charge states, levels and formation energy", "of": {"defect": "interstitial Au"}, "series": ["Guests between the atoms in CdS (P6_3mc)", "Au between the atoms in different crystals"], "results": {"r²SCAN+rVV10": {"method": {"name": "r²SCAN+rVV10 supercell at one k-point, searched from several starting structures in PBEsol, corrected for its size, and set against HSE06's band edges, with the energies of the states that are stable or nearly so from a larger supercell of 96 atoms", "program": "VASP 6.6.1 for the supercells and the alignment of the band edges, and our DFT code for the host's permittivities, gap in HSE06 and competing phases, with our own scripts for the search, the relaxations and the size correction", "known_error": "As it's run here, against 10 measured levels of interstitials (all in Si or Ge), this method was 0.08 eV off on average, or 7% of the gap (18% at worst), where guessing mid-gap is 27% off. Any that it didn't find in the gap (2) count as at its edge. That passed our mark. As it's run here, against 33 measured levels of 4d and 5d metals on a site (21 in Si or Ge), this method was 0.18 eV off on average, or 14% of the gap (35% at worst), and mostly too high, where guessing mid-gap is 26% off. Any that it didn't find in the gap (5) count as at its edge. That passed our mark. The tests of the method as it's run here weren't blind: the calculation, and our rules for which values count, were refined after results on those cases had been seen, though nothing was fitted to them. Formation energies were checked only for 8 interstitial 3d metals in Si, and were 0.43 eV (16%) from measured ones on average, and mostly too low.", "formation_energies": "They are VASP's, all lowered by 0.03 eV, which is our DFT code's difference from it on single points at a charge of +1, each with its own elements. That is because VASP's PAW files here are lighter."}, "values": {"host_band_gap_in_HSE06_eV": 2.23, "stable_charges": [1, 0], "transition_levels": [{"charges": "+1/0", "rests_on": "a hydrogen-like model with r²SCAN's band mass", "above_valence_band_eV": 2.2, "below_conduction_band_eV": 0.03, "kind": "shallow donor"}], "formation_energy_with_fermi_level_at_valence_band_top_eV": {"+2": 0.81, "+1": 0.01, "0": 2.21, "-1": 4.45}, "formation_energy_with_fermi_level_in_mid_gap_eV": 1.12, "growth_for_these_energies": {"favours_the_defect": "most", "chemical_potentials_from_elements_at_0_K_eV": {"Au": 0.0}, "in_equilibrium_with": ["elemental Au"]}}, "bader_charges": {"method": "Bader's partition of r²SCAN+rVV10's density in our DFT code, on VASP's structures and spins, in units of e. They are usually much smaller than formal charges.", "by_the_cell's_charge": {"+1": {"guest": 0.05, "nearest_neighbours": [{"element": "Cd", "count": 1, "mean_charge": 0.92, "in_the_perfect_crystal": 0.94}, {"element": "S", "count": 2, "mean_charge": -0.77, "in_the_perfect_crystal": -0.94}]}}}, "second_code": {"method": "Our DFT code repeated the stable states in r²SCAN+rVV10 as single points on VASP's structures and spins, with its own PAW files and its own energies of the elements. It then searched each for a lower electronic state, with the spin free and the atoms held. The structures, the band edges, any change in a larger supercell and any hydrogen-like estimate are taken from the first calculation, so those aren't checked.", "formation_energy_from_the_elements_in_mid_gap": {"VASP_eV": 1.15, "dft_eV": 1.12, "difference_as_percent": -2.4}, "search_by_charge": {"+1": "It found no state more than 0.05 eV lower."}}}, "HSE06": {"method": {"name": "HSE06 supercell at one k-point, with the atoms relaxed from where r²SCAN+rVV10 left them after a search in PBEsol, and corrected for its size, with r²SCAN+rVV10's changes of energy in a larger supercell of 96 atoms", "program": "Our DFT code, after the semilocal runs in VASP 6.6.1, with our own scripts for the search, the relaxations and the size correction", "known_error": "As it's run here, against 9 measured levels of interstitials (all in Si or Ge), this method was 0.13 eV off on average, or 12% of the gap (28% at worst), where guessing mid-gap is 26% off. Any that it didn't find in the gap (2) count as at its edge. That missed our pass mark, since it lacked over a fifth of the levels. It gave no value for 1 more. As it's run here, against 33 measured levels of 4d and 5d metals on a site (21 in Si or Ge), this method was 0.12 eV off on average, or 10% of the gap (32% at worst), and mostly too high, where guessing mid-gap is 26% off. Any that it didn't find in the gap (6) count as at its edge. That passed our mark. The tests of the method as it's run here weren't blind: the calculation, and our rules for which values count, were refined after results on those cases had been seen, though nothing was fitted to them."}, "values": {"host_band_gap_eV": 2.23, "stable_charges": [1, 0], "transition_levels": [{"charges": "+1/0", "rests_on": "a hydrogen-like model with r²SCAN's band mass", "above_valence_band_eV": 2.2, "below_conduction_band_eV": 0.03, "kind": "shallow donor"}]}}, "DD-RSH-CAM": {"method": {"name": "DD-RSH-CAM supercell at one k-point, with the atoms relaxed from where r²SCAN+rVV10 left them after a search in PBEsol, and corrected for its size, with r²SCAN+rVV10's changes of energy in a larger supercell of 96 atoms", "program": "Our DFT code, after the semilocal runs in VASP 6.6.1, with our own scripts for the search, the relaxations and the size correction", "known_error": "As it's run here, against 9 measured levels of interstitials (all in Si or Ge), this method was 0.23 eV off on average, or 20% of the gap (54% at worst), and mostly too high, where guessing mid-gap is 26% off. Any that it didn't find in the gap (2) count as at its edge. That missed our pass mark, since it lacked over a fifth of the levels. It gave no value for 1 more. As it's run here, against 31 measured levels of 4d and 5d metals on a site (21 in Si or Ge), this method was 0.17 eV off on average, or 13% of the gap (32% at worst), and mostly too high, where guessing mid-gap is 25% off. Any that it didn't find in the gap (6) count as at its edge. That passed our mark. It gave no value for 2 more. The tests of the method as it's run here weren't blind: the calculation, and our rules for which values count, were refined after results on those cases had been seen, though nothing was fitted to them."}, "values": {"host_band_gap_eV": 2.81, "stable_charges": [1, 0], "transition_levels": [{"charges": "+1/0", "rests_on": "a hydrogen-like model with r²SCAN's band mass", "above_valence_band_eV": 2.78, "below_conduction_band_eV": 0.03, "kind": "shallow donor"}]}}}, "agreement": "The functionals r²SCAN+rVV10, HSE06 and DD-RSH-CAM agree that this defect can turn positive (a donor level), and that it is stable at a charge of +1 and 0. A level counts here however deep it is, and needn't dope the crystal. The one level that can be compared is (+1/0): r²SCAN+rVV10, HSE06 and DD-RSH-CAM make it shallow by the same hydrogen-like model, and differ by under 1% of the gap. These results aren't independent: the hybrids start from r²SCAN+rVV10's structures and spins, or from each other's, and try no other charge, and r²SCAN+rVV10 takes HSE06's band edges.", "formation_energy_from_the_elements_in_mid_gap": {"about": "The guest comes from its element at 0 K, and any atom that it replaces returns to its own, so no compound limits their chemical potentials. The Fermi level is in the middle of HSE06's gap, and each method has its own lowest charge there. The elements have r²SCAN's structures and magnetic orders in each method, but for weak moments and moves worth under 0.05 eV, and any change that r²SCAN found in a larger supercell is added in each. Unless it's noted otherwise, the r²SCAN and rev-vdW-DF2 values are VASP's, shifted by our DFT code's difference from it on single points in r²SCAN. The HSE06 value comes from the same code and supercells as its levels, with no dispersion forces. The rev-vdW-DF2 value comes from single points in VASP on r²SCAN's structures and spins, at each charge within 0.5 eV of the lowest in r²SCAN. HSE06's and rev-vdW-DF2's formation energies haven't been checked against measurements.", "r²SCAN+rVV10": {"program": "VASP, shifted towards our DFT code", "charge": 1, "energy_eV": 1.12}, "HSE06": {"program": "our DFT code", "charge": 1, "energy_eV": 1.17, "by_charge_with_fermi_level_at_valence_band_top_eV": {"+1": 0.06}}, "rev-vdW-DF2": {"program": "VASP, shifted towards our DFT code", "charge": 1, "energy_eV": 1.26}, "agreement": {"on_the_sign": "they agree", "spread_eV": 0.14, "spread_as_percent_of_the_mean_size": 12}}, "explaining_quantities": {"about": "These are for the first supercell, and the charges that came out stable, except those whose energy is only an estimate. Each functional relaxes from the last one's structure, and stops once it's predicted to gain under 8 meV more (16 in r²SCAN, after its first step), so distances may be a few hundredths of an Å off its own minimum, or still the last one's. One k-point can split bonds that should be equal, by as much as 6% for a soft centre in a narrow gap, and so a splitting of that size doesn't show a real distortion. A guest's move off its site may be false too. Orbitals are Kohn–Sham ones at the supercell's one k-point, which misses the band edges, and count from that functional's own valence-band top with no correction for the cell's charge, so they aren't transition levels. The nearest atoms needn't all be bonded.", "host_band_edges_on_r²SCAN+rVV10's_structure_with_the_mean_potentials_aligned": {"r²SCAN+rVV10": {"valence_band_top_eV": 0.0, "conduction_band_bottom_eV": 1.6}, "HSE06": {"valence_band_top_eV": -0.38, "conduction_band_bottom_eV": 1.85}}, "host_static_permittivity_in_r²SCAN_principal_values": [8.5, 8.5, 9.1], "r²SCAN+rVV10": {"moments_and_shares": "within VASP's atomic spheres", "by_charge": {"+1": {"no_atom_moved_in_this_functional": true, "nearest_atoms_Å": {"S": [2.28, 2.31], "Cd": [2.67, 2.97]}, "largest_move_of_a_host_atom_Å": 1.34, "the_cell's_moment_μB": 0, "highest_filled_orbital": {"eV": -0.19, "percent_on_the_guest": 2}, "lowest_empty_orbital": {"eV": 2.5, "percent_on_the_guest": 2}}}}, "HSE06": {"moments_and_shares": "Hirshfeld's and Voronoi's, in our DFT code", "by_charge": {"+1": {"nearest_atoms_Å": {"S": [2.28, 2.31], "Cd": [2.69, 2.99]}, "largest_move_of_a_host_atom_Å": 1.35, "the_cell's_moment_μB": 0, "highest_filled_orbital": {"eV": -0.21, "percent_on_the_guest": 1}, "lowest_empty_orbital": {"eV": 3.15, "percent_on_the_guest": 2}}}}, "DD-RSH-CAM": {"moments_and_shares": "Hirshfeld's and Voronoi's, in our DFT code", "by_charge": {"+1": {"nearest_atoms_Å": {"S": [2.29, 2.32], "Cd": [2.69, 2.99]}, "largest_move_of_a_host_atom_Å": 1.35, "the_cell's_moment_μB": 0, "highest_filled_orbital": {"eV": -0.22, "percent_on_the_guest": 1}, "lowest_empty_orbital": {"eV": 3.76, "percent_on_the_guest": 2}}}}}, "structure": {"host": {"relaxed_in": "r²SCAN+rVV10", "relaxed_by": "our DFT code", "cell": {"a": 4.144, "c": 6.736}, "sites": [["Cd", "2b", "1/3", "2/3", 0], ["S", "2b", "1/3", "2/3", 0.3768]], "starting_structure": "a measured one from the Crystallography Open Database"}, "defect_in_r²SCAN+rVV10": {"supercell_vectors_Å": [[8.287, 0.0, -6.736], [-4.144, 7.177, -6.736], [4.144, 7.177, 6.736]], "the_16_nearest_atoms_from_the_guest_by_charge_Å": {"+1": [["S", 1.02, 0.62, 1.94], ["S", -1.17, -0.7, -1.86], ["Cd", 1.37, 0.82, -2.15], ["Cd", -1.11, -0.64, 2.67], ["Cd", -1.09, -3.06, -0.82], ["Cd", -3.16, 0.61, -0.94], ["S", -3.04, 0.62, 1.6], ["S", -1.09, -2.98, 1.7], ["S", 3.3, -0.68, -1.9], ["S", 1.01, 3.23, -1.88], ["Cd", 3.14, -0.63, 2.53], ["Cd", 1.02, 3.09, 2.5], ["Cd", 3.01, -2.99, -0.95], ["Cd", -1.11, 4.17, -0.85], ["S", 3.01, -2.95, 1.57], ["Cd", -1.02, -0.56, -4.49]]}}}, "notes": {"on all the methods": ["Charges from +3 to −1 were calculated, in a supercell of 48 atoms whose images lie 10.7 Å apart. There, at one mean-value k-point, away from Γ, VASP relaxed 118 defect structures with PBEsol, and then, with r²SCAN+rVV10, the best at each charge that the defect held. A relaxation stops, often at its first step in the second functional, once it is predicted to gain under 4 meV more in the first or 8 meV in the second (16 after its first step), and that gain is counted. One that runs out of steps may have up to 50 meV left. The size correction (after Kumagai and Oba) uses a static permittivity of 8.5 to 9.1 by axis. Of the structures in PBEsol, 84 began from random places, at charges of +2, +1, 0 and −1, and 20 of these came to no usable end. An earlier best structure at each such charge was also relaxed further in PBEsol, towards a tolerance of 0.2 meV. Where PBEsol left other forms near the best there, the lowest few were relaxed in r²SCAN+rVV10 too. Last, eight in PBEsol began from the best structure of a nearby charge. That stage, with its finds carried to nearby charges, lowered the first supercell's own state by 0.07 eV at +1.", "Only its likeliest places and some random ones were calculated, so a lower one may have been missed.", "A guest that takes a host atom's site, and leaves that atom between the others, can count as this defect too, but the search often misses such forms. The values aren't compared with those of the two as separate defects, which may cost less.", "Only the nearest neighbours are listed, so longer bonds may be left out.", "Every value leaves out spin–orbit coupling, which in r²SCAN+rVV10 hardly changes the host's gap. It is strong in the 5d shell of Au, so any level or spin that involves that shell is less sure.", "The host was relaxed with its symmetry kept. On a coarser k-mesh that both codes took, VASP's gap with the supercell's PAW files differs from our DFT code's in HSE06 by −0.007 eV (−0.3%), and in DD-RSH-CAM by +0.011 eV (+0.4%).", "DD-RSH-CAM's share of exact exchange comes from the electronic permittivity in r²SCAN, and wasn't made self-consistent. Fitted to the screening in the random-phase approximation on r²SCAN's bands, its inverse range is 1.25 Å⁻¹.", "The search can still miss a lower structure. In 91 settled defects of a random sample, twelve further random starting structures at each charge that they held lowered the least energy at some Fermi level by over 0.1 eV in 11, in r²SCAN's first supercell. The median of those falls was 0.4 eV (17% of the gap), and the largest 1.9 eV. Counting unstable charges too, 27 of 424 states fell by over 0.1 eV. This record's search had one more round than was tested there, and how often that still misses a structure wasn't measured.", "At a charge of +1, the search's last stage replaced its earlier state, for a gain of under 0.5 eV. That earlier state could still be the lower in a larger supercell or a hybrid.", "To scale any error here, 0.1 eV is 4.5% of this crystal's gap in HSE06. The tests and other runs of ours that the methods' notes cite mostly used earlier builds of the programs."], "on r²SCAN+rVV10": ["Aligned by the mean electrostatic potential, HSE06's valence-band top lies 0.38 eV below r²SCAN+rVV10's, and its conduction-band bottom 0.26 eV above r²SCAN+rVV10's, whose gap is 1.60 eV with the supercell's settings. Unless it is said below, a deep level stays put while those edges move, so its depth changes by that edge's shift.", "With r²SCAN+rVV10, VASP also relaxed the states that are stable or nearly so in a larger supercell, of 96 atoms whose images lie 13.5 Å apart, and corrected them likewise. That changed their energies by −0.06 eV at +1, −0.02 eV at 0 and −0.02 eV at −1. The results include those changes, while the structures are the first cell's. Any other charge takes the change of the nearest one that was repeated. Counting from the valence-band top, the first cell alone gave (+1/0) shallow, about 0.03 eV from the conduction-band bottom by a hydrogen-like model; (0/−1) at 2.21 eV.", "The level (+1/0) is shallow: no deeper state of its electron was found by a search that began in PBEsol, and a hydrogen-like model with a calculated band mass of 0.17 free-electron masses binds it by roughly 0.03 eV. No negative state was found to be stable in the gap (though −1 misses by only 0.02 eV).", "At a charge of +1, it has 2 S at 2.28 to 2.31 Å and 1 Cd at 2.67 Å, and one Cd atom has moved 1.3 Å away from it.", "At a charge of −1 it or the atoms near it can rearrange, but the best such structure that was found misses being stable by 0.02 eV where it comes nearest: it has 6 Cd at 2.76 to 2.88 Å and 3 S at 2.91 Å.", "Where Au has a partly filled d or f shell, its levels are less sure, since r²SCAN misplaces such a shell.", "With the Fermi level at the valence-band top, the formation energy is 1.59 eV at a charge of +3. By these runs that charge is never stable, and in a larger cell the defect may not keep it.", "At a charge of +2, where it isn't stable, the last carriers may be the band's own, which only so small a cell holds near the defect.", "The chemical potentials rest on energies at 0 K in r²SCAN+rVV10, by our DFT code, of the elements, the host and any competing phases, each relaxed within its symmetry and searched for lower magnetic states in small cells. Those phases were picked from lists of known and predicted crystals by earlier calculations and learned potentials' estimates, so one may have been missed. Unmeasured cells that seem to be only the host with a little of the guest weren't counted."], "on HSE06": ["Our DFT code then relaxed the perfect cell and five of the defect's structures in HSE06, on the same lattice but without dispersion forces. The perfect cell's atoms hardly moved. The valence-band top and the gap of 2.23 eV are HSE06's by our DFT code for the crystal's own cell, whose atoms were relaxed likewise, but on a k-mesh and with its symmetry kept. That hardly changed the gap.", "At each structure's end our DFT code searched for a lower electronic state, with the net spin free. The atoms were held in that search, so it can miss a state that is lower only once they have moved. At a charge of +3 it found a state 0.03 eV lower, with a net moment of 0.0 μB, which isn't counted, since a carrier is in a band or a wide orbital there, which gains too much by exchange with itself in so small a cell.", "With r²SCAN+rVV10, VASP also relaxed the states that are stable or nearly so in a larger supercell, of 96 atoms whose images lie 13.5 Å apart, and corrected them likewise. That changed their energies by −0.06 eV at +1, −0.02 eV at 0 and −0.02 eV at −1. HSE06 wasn't run in that cell, and its energies at those charges are given the same changes. Any other charge takes the change of the nearest one that was repeated.", "As the Fermi level rises through the gap, the defect's charge goes from +1 to 0. (+1/0) is shallow: no deeper state of its electron was found, and a hydrogen-like model with a calculated band mass of 0.17 free-electron masses binds it by roughly 0.03 eV. No negative state was found to be stable in the gap (though the crossing (+1/−1) lies only 0.21 eV inside the conduction band).", "Counting from the valence-band top, the study from r²SCAN+rVV10's energies, in the same gap, has (+1/0) shallow, about 0.03 eV from the conduction-band bottom by a hydrogen-like model.", "At a charge of +1, it has 2 S at 2.28 to 2.31 Å and 1 Cd at 2.69 Å, and one Cd atom has moved 1.3 Å away from it.", "At a charge of −1 it can rearrange, but the best such structure that was found misses being stable by 0.45 eV where it comes nearest: it has 6 Cd at 2.78 to 2.90 Å and 3 S at 2.88 Å.", "The defect's own relaxation in HSE06 gained 0.04 eV at +3, 0.06 eV at +2, 0.01 eV at +1, 0.01 eV at 0 and 0.01 eV at −1.", "Where Au has a partly filled d or f shell, its levels are less sure, since its starting structures and spins come from semilocal functionals, and a hybrid too can misplace such a shell.", "A shallow level's depth isn't the hybrid's own, since the model takes the mass and permittivity that the study in r²SCAN used."], "on DD-RSH-CAM": ["Our DFT code then relaxed the perfect cell and five of the defect's structures in DD-RSH-CAM, on the same lattice but without dispersion forces. The perfect cell's atoms hardly moved. The valence-band top and the gap of 2.81 eV are DD-RSH-CAM's by our DFT code for the crystal's own cell, whose atoms were relaxed likewise, but on a k-mesh and with its symmetry kept. That hardly changed the gap. DD-RSH-CAM's share of exact exchange falls from 100% at short range to 18% at long range, which is the inverse of the crystal's electronic permittivity, and is half way between at 0.4 Å.", "At each structure's end our DFT code searched for a lower electronic state, with the net spin free. The atoms were held in that search, so it can miss a state that is lower only once they have moved. At a charge of +3 it found a state 0.07 eV lower, with a net moment of 0.0 μB, which isn't counted, since a carrier is in a band or a wide orbital there, which gains too much by exchange with itself in so small a cell.", "With r²SCAN+rVV10, VASP also relaxed the states that are stable or nearly so in a larger supercell, of 96 atoms whose images lie 13.5 Å apart, and corrected them likewise. That changed their energies by −0.06 eV at +1, −0.02 eV at 0 and −0.02 eV at −1. DD-RSH-CAM wasn't run in that cell, and its energies at those charges are given the same changes. Any other charge takes the change of the nearest one that was repeated.", "As the Fermi level rises through the gap, the defect's charge goes from +1 to 0. (+1/0) is shallow: no deeper state of its electron was found, and a hydrogen-like model with a calculated band mass of 0.17 free-electron masses binds it by roughly 0.03 eV. No negative state was found to be stable in the gap (though the crossing (+1/−1) lies only 0.04 eV inside the conduction band).", "Counting from the valence-band top, the study from r²SCAN+rVV10's energies, in HSE06's gap of 2.2 eV, has (+1/0) shallow, about 0.03 eV from the conduction-band bottom by a hydrogen-like model.", "At a charge of +1, it has 2 S at 2.29 to 2.32 Å and 1 Cd at 2.69 Å, and one Cd atom has moved 1.4 Å away from it.", "At a charge of −1 it can rearrange, but the best such structure that was found misses being stable by 0.11 eV where it comes nearest: it has 6 Cd at 2.78 to 2.91 Å and 3 S at 2.88 Å.", "The defect's own relaxation in DD-RSH-CAM gained 0.04 eV at +3, 0.08 eV at +2, 0.02 eV at +1, 0.02 eV at 0 and 0.02 eV at −1.", "Where Au has a partly filled d or f shell, its levels are less sure, since its starting structures and spins come from semilocal functionals, and a hybrid too can misplace such a shell.", "A shallow level's depth isn't the hybrid's own, since the model takes the mass and permittivity that the study in r²SCAN used."]}, "run_times": ["HSE06 single point, with a search for lower states, in our DFT code (48 atoms): 574 s on 8 vCPUs (Intel Xeon).", "HSE06 relaxation, with a search for lower states, in our DFT code, 6 runs (48 to 49 atoms): 261 to 1,793 s each on 8 vCPUs (Intel Xeon).", "HSE06 band edges of the host in our DFT code (4 atoms): 19 s on 16 vCPUs (Intel Xeon).", "HSE06 relaxation of the host's own cell in our DFT code (4 atoms): 7 s on 8 vCPUs (AMD EPYC).", "DD-RSH-CAM single point, with a search for lower states, in our DFT code (48 atoms): 212 s on 8 vCPUs (AMD EPYC).", "DD-RSH-CAM relaxation, with a search for lower states, in our DFT code, 6 runs (48 to 49 atoms): 374 to 3,258 s each on 8 vCPUs (AMD EPYC, Intel Xeon).", "DD-RSH-CAM band edges of the host in our DFT code (4 atoms): 26 s on 16 vCPUs (Intel Xeon).", "DD-RSH-CAM relaxation of the host's own cell in our DFT code (4 atoms): 24 s on 8 vCPUs (Intel Xeon).", "HSE06 single point of a reference in our DFT code (1 atoms): 9 s on 8 vCPUs (AMD EPYC).", "r²SCAN+rVV10 single point, with a search for lower states, in our DFT code, 2 runs (48 to 49 atoms): 53 to 133 s each on 8 vCPUs (AMD EPYC, Intel Xeon).", "r²SCAN+rVV10 single point of a reference in our DFT code (1 atoms): 5 s on 8 vCPUs (AMD EPYC)."]}